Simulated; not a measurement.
{"formula": "Mn9Fe4Ga11", "space_group": "Cmmm", "property": "electric field gradients and quadrupole couplings", "method": {"name": "r²SCAN", "program": "dft", "known_error": "In our tests on 74 crystals, none a known magnet or with a U, 83 quadrupole couplings lay typically 10% from the measured ones, but small ones can be far off, and in four salts with nearly degenerate d orbitals Fe's Mössbauer splittings were mostly 1.6 to 3 times too large."}, "notes": ["The gradients are for atoms at rest. Vzz is the tensor's principal value of largest size. A coupling is the size of eQVzz/h, for the isotope's tabulated quadrupole moment Q (Stone, IAEA, INDC(NDS)-0833, 2021). A site's number counts its element's sites in the structure's order.", "The remaining notes are on the crystal's structure and ground state.", "r²SCAN puts the magnetic metals Cr, Fe and Co too low in energy beside many of their compounds, so one that has been made can seem unstable, most of all where that element is among its competing phases.", "r²SCAN can give a metal moments that are too large, or that the real one lacks, and can choose the wrong order.", "r²SCAN's large moments on Mn made several metals' volumes over 5% too large in our tests."], "caution": "Some of these results are doubtful; see the notes after them.", "structure": {"cell": {"a": 12.468, "b": 19.78, "c": 2.719}, "sites": [["Mn", "2a", 0, 0, 0], ["Mn", "8p", 0.109, 0.2215, 0], ["Mn", "8p", 0.1139, 0.4113, 0], ["Fe", "8p", 0.1743, 0.0962, 0], ["Ga", "2c", 0.5, 0, 0.5], ["Ga", "4h", 0.2561, 0, 0.5], ["Ga", "4j", 0, 0.1213, 0.5], ["Ga", "4j", 0, 0.3181, 0.5], ["Ga", "8q", 0.2184, 0.316, 0.5]], "relaxed_in": "r²SCAN", "starting_structure": "a calculated one from the Alexandria database"}, "values": {"sites": {"Mn1": {"Vzz_1e21_V_per_m2": 3.21, "asymmetry": 0.25, "isotope": "55Mn", "quadrupole_coupling_size_MHz": 25.6, "highest_NQR_line_MHz": 7.58}, "Mn2": {"Vzz_1e21_V_per_m2": 2.44, "asymmetry": 0.43, "isotope": "55Mn", "quadrupole_coupling_size_MHz": 19.5, "highest_NQR_line_MHz": 5.65}, "Mn3": {"Vzz_1e21_V_per_m2": 5.41, "asymmetry": 0.06, "isotope": "55Mn", "quadrupole_coupling_size_MHz": 43.1, "highest_NQR_line_MHz": 12.9}, "Fe": {"Vzz_1e21_V_per_m2": -3.76, "asymmetry": 0.24}, "Ga1": {"Vzz_1e21_V_per_m2": -3.5, "asymmetry": 0.26, "Vzz_axis": "along b", "isotope": "69Ga", "quadrupole_coupling_size_MHz": 14.5, "highest_NQR_line_MHz": 7.31}, "Ga2": {"Vzz_1e21_V_per_m2": -7.03, "asymmetry": 0.3, "Vzz_axis": "along b", "isotope": "69Ga", "quadrupole_coupling_size_MHz": 29.1, "highest_NQR_line_MHz": 14.8}, "Ga3": {"Vzz_1e21_V_per_m2": -5.32, "asymmetry": 0.7, "Vzz_axis": "along a", "isotope": "69Ga", "quadrupole_coupling_size_MHz": 22.0, "highest_NQR_line_MHz": 11.9}, "Ga4": {"Vzz_1e21_V_per_m2": -3.9, "asymmetry": 0.34, "Vzz_axis": "along b", "isotope": "69Ga", "quadrupole_coupling_size_MHz": 16.1, "highest_NQR_line_MHz": 8.21}, "Ga5": {"Vzz_1e21_V_per_m2": -2.54, "asymmetry": 0.36, "isotope": "69Ga", "quadrupole_coupling_size_MHz": 10.5, "highest_NQR_line_MHz": 5.36}}}, "ground_state": {"method": "r²SCAN", "program": "dft", "energy_above_hull_meV_per_atom": 91, "magnetic_order": "ferrimagnetic", "kind_of_order_is_decided_in_this_method": false}, "notes_on_the_results": {"notes": ["By Löwdin's projections, Ga2's p orbital along the axis of Vzz holds 1.00 electrons, and the two across it 0.84 each on average; Ga3's p orbital along the axis of Vzz holds 1.03 electrons, and the two across it 0.91 each on average; Ga4's p orbital along the axis of Vzz holds 1.00 electrons, and the two across it 0.80 each on average. These counts move charge from anions to cations, so they compare only between sites with like neighbours, and to about 0.03 electron. In our tests such counts followed large changes of a gradient, but not always those of about 10%.", "At Mn1, Mn2, Mn3 and Fe, a coarser mesh of k-points may change the gradient by up to a quarter, or by 0.04 × 10²¹ V/m² where it is small.", "The gradients are those of the magnetic state, whose order, uneven filling of the orbitals or slight distortion can give a site a gradient or an asymmetry that the structure's symmetry forbids. Where it makes a site's atoms differ, the largest is given. Vzz runs from −5.32 to −4.63 at Ga3, from −3.90 to −3.77 at Ga4, from −2.54 to −2.22 at Ga5, from +2.11 to +2.44 at Mn2 and from −3.76 to −3.33 at Fe. An NQR line leaves out the hyperfine field of that order, which would split it.", "The remaining notes are on the crystal's structure and ground state.", "The magnetic order is undecided, since the lowest states are too close to rank with confidence.", "In its magnetic order, a distortion shifts atoms by up to 0.03 Å, which is averaged out in the structure that is given."]}, "run_times": {"this_property": ["r²SCAN single point with electric field gradients, 2 runs (24 atoms, spin-polarised): 2.3 min (270 k-points) and 7.5 min (576 k-points) on 16 vCPUs.", "r²SCAN single point (24 atoms, 288 k-points, spin-polarised): 2.4 min on 16 vCPUs (AMD EPYC).", "Together these used 3.3 vCPU-hours."]}}